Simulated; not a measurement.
{"formula": "Ba2Rh2Sn3", "space_group": "C2/m", "property": "plasma frequency and Fermi velocity", "method": {"name": "r²SCAN", "program": "The DFT code and BoltzTraP2 26.3.1", "known_error": "In our tests on 28 metals, its plasma frequencies missed the measured ones by 13% in the median and were mostly too high, most of all in the magnets Fe and FeSn, at 1.7 and 2.6 times the measured."}, "notes": ["BoltzTraP2 interpolated the bands from 861 irreducible k-points. The sums over the Fermi surface are at 300 K, without spin–orbit coupling. The plasma frequency is Drude's, unscreened. All electrons are taken to have one mean free path λ, which isn't calculated. Correlations that make electrons heavier are left out."], "structure": {"cell": {"a": 12.216, "b": 4.361, "c": 8.184, "beta": 121.31}, "sites": [["Ba", "4i", 0.3625, 0, 0.2331], ["Rh", "4i", 0.3759, 0, 0.7903], ["Sn", "2a", 0, 0, 0], ["Sn", "4i", 0.1492, 0, 0.4415]], "relaxed_in": "r²SCAN", "starting_structure": "a calculated one from the Alexandria database"}, "values": {"plasma_frequency_eV": 3.34, "rms_fermi_velocity_1e5_m_per_s": 5.2, "resistivity_times_mean_free_path_1e-16_ohm_m2": 24.5, "lowest_plasma_frequency_eV": 2.86, "highest_plasma_frequency_eV": 4.08, "resistivity_times_mean_free_path_along_best_axis_1e-16_ohm_m2": 17.2, "resistivity_times_mean_free_path_along_worst_axis_1e-16_ohm_m2": 34.4}, "ground_state": {"method": "r²SCAN", "program": "dft", "energy_above_hull_meV_per_atom": 89, "magnetic_order": "none"}, "notes_on_the_results": {"notes": ["The plasma frequency is 4.08 eV along b, 2.94 at 7° from the normal to the ab plane and 2.86 at 7° from a, with a root mean square of 3.34. On their own k-mesh, these sums have 0.42 states per eV and atom at the Fermi level.", "The resistivity times λ is 17.2 × 10⁻¹⁶ Ω m² along b, 28.2 at 10° from the normal to the ab plane and 34.4 at 10° from a, with a harmonic mean of 24.5."]}, "run_times": {"this_property": ["r²SCAN single point with band energies, 5 runs (7 atoms, 240 k-points): from 10 s (bands at 119 k-points) to 65 s (bands at 861 k-points) on 16 vCPUs, summing to 2.1 min.", "BoltzTraP2, band interpolation and Boltzmann transport, 3 runs (7 atoms, 4 bands): from 4 s (119 irreducible k-points) to 6 s (861 irreducible k-points) on 4 vCPUs (Intel Xeon), summing to 16 s.", "Together these used 34 vCPU-minutes."]}}